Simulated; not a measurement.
{"what": "The least recoil energy that knocks TiH off a surface, as in sputtering and in the ion step of plasma atomic layer etching", "surface": "bare TiN(100), then modified (added H: 6 in the cell, or 8.4 per nm²)", "kick": "It's given to the group TiH, led by its Ti, along the outward normal.", "series": "Other records change the material, its ending, the modifier, its coverage, the kicked atoms or the angle.", "method": "Born–Oppenheimer molecular dynamics in plane-wave PAW DFT, with r²SCAN in VASP, a cutoff of 400 eV and no dipole correction. It has a shifted 2×2 mesh, Gaussian smearing of 0.2 eV, whose free energy it follows, and the PAW files H, N and Ti_pv.", "search": "The kicked atoms are given one common velocity, and the rest start still, at 0 K. Velocity Verlet moves them on VASP's forces, with no thermostat and a time step that keeps each move under about 0.1 Å. As bonds stretch, the electrons are solved again from spin-polarised starts, and a lower state is taken. A trial near the threshold then goes back to about where that state became the lower. The energy that it still gains is added to the outward motion of the kicked atoms and their ligands. A trial ends once the leading atom has turned back, or has come clear, with whatever it carries, by 2.5 Å more than the covalent radii's sum and at least 4 Å, or by 0.8 Å less once it's over the whole slab and pulled by under 0.2 eV/Å. One that does neither in 1.6 ps or 700 steps, or that nears the slab's next image, counts as not leaving. One that is clear counts as leaving if it has energy to spare. That is its kinetic energy along the normal, less the binding that remains and the numerical drift of the total energy, of which a hot molecule, or one with atoms that weren't kicked, is charged only its rise's share. The binding comes from the slab and the fragment calculated apart, each neutral and as it stands. Kicks are tried until one that takes it off and one that doesn't lie within 6%. That assumes that a stronger kick never does less, which can fail where the atom runs into others or can take them with it. Where that seemed likely, a weaker kick was tried too.", "limits": "This is one site and one direction, and counts only the first flight. What leaves is taken to be neutral, and the electrons stay in their lowest state that was found. Their total spin is free to change, which a real flight may be too quick for, and would then cost more. There are no vibrations, which would spread the threshold, and no spin–orbit coupling, which would lower it for a heavy open-shell atom. It isn't the ion energy at which sputtering begins, since an ion passes on only part of its energy, and that has to be turned outwards.", "check_against_measurements": "Three thresholds in r²SCAN were checked against electron-beam damage. A threshold's largest part is the energy to free an atom, which was checked by 24 elements' cohesive energies, without zero-point or spin–orbit terms. In r²SCAN those are a mean of 0.36 eV (6%) off, and the differences between elements 0.51 eV (25%), of which 94% have the right sign. The three thresholds meet the marks that were set beforehand, and those differences miss theirs, of 20%. Neither check has a surface of this sort, so it's unchecked.", "slab": "Ti₃₂H₆N₃₂, over 71 Å². The slab was cut from the bulk crystal, with 4 atomic layers. The lowest 2 are held at the bulk's places. The modified layer is the lowest, in r²SCAN+rVV10 in our DFT code, of those that learned potentials proposed after 6,311 trial structures. A plasma leaves a layer that is less ordered, and often thicker. Its lattice is r²SCAN+rVV10's, from our DFT code. Its free atoms were relaxed in r²SCAN in VASP, to a largest force of 0.04 eV/Å.", "threshold_in_r²SCAN": {"eV": 8.57, "between_eV": [8.341, 8.8], "found": "as the middle of those two kicks, to within 2.7%", "the_Ti_leaves_just_above_it_as": "TiH", "ratio_to_the_frozen_removal_energy": 1.1}, "the_kicked_atoms": {"about": "In r²SCAN, before the kick. Bonds are judged by distance, up to 1.25 times the covalent radii's sum, but none is counted between a compound's cations, and only one for an H on a non-metal. Bader's charges scatter by about 0.1 e between like atoms.", "kicked_mass_Da": 48.9, "depth_of_the_Ti_under_the_highest_atom_Å": 2.78, "bonds_to_the_rest_Å": {"Ti–N": [1.98, 2.1, 2.12, 2.19], "Ti–H": [2.26]}, "bonds_within_the_group_Å": {"Ti–H": [1.79]}, "in_the_way": "Going straight, a kicked Ti would pass 1.91 Å from H 69. They're 2.99 Å apart at rest, and their covalent radii sum to 1.91.", "Bader_charges_e": {"the_kicked_Ti": 1.75, "the_whole_group": 1.2, "mean_of_the_atoms_that_hold_it": {"H": -0.72, "N": -1.72}}}, "frozen_removal_energy": {"about": "The energy to take the kicked atoms far away with every atom frozen, theirs and the slab's, as single points on the r²SCAN structure. The slab and the free atoms are each neutral, and each the lowest that a few starting spins led to. The other methods start from r²SCAN's electronic states, and only rVV10 has long-range dispersion. Nothing relaxes, so it's more than a desorption energy.", "eV": {"r²SCAN": 7.8, "r²SCAN+rVV10": 8.14, "PBEsol": 9.07, "RPBE": 7.16}, "the_methods": "agree that it costs energy", "spread_eV": 1.91, "spread_%_of_r²SCAN's": 24.4, "moments_in_r²SCAN_μB": {"free TiH": 3, "the slab that is left": 0.0}}, "trials_in_r²SCAN": [{"kick_eV": 8.341, "outcome": "the Ti turned back", "after_fs": 268, "steps_calculated": 183, "highest_rise_of_the_group's_centre_Å": 4.11, "gained_by_changes_of_spin_state_eV": 0.01, "drift_of_the_total_energy_%_of_the_kick": 1.0}, {"kick_eV": 8.8, "outcome": "TiH leaves", "after_fs": 248, "steps_calculated": 170, "highest_rise_of_the_group's_centre_Å": 5.35, "kinetic_energy_along_the_normal_eV": 0.28, "binding_that_remains_eV": 0.13, "spare_eV": 0.12, "gained_by_changes_of_spin_state_eV": 0.01, "drift_of_the_total_energy_%_of_the_kick": 0.3}, {"kick_eV": 9.292, "outcome": "TiH leaves", "after_fs": 223, "steps_calculated": 152, "highest_rise_of_the_group's_centre_Å": 5.93, "kinetic_energy_along_the_normal_eV": 0.78, "binding_that_remains_eV": 0.06, "spare_eV": 0.68, "gained_by_changes_of_spin_state_eV": 0.02, "drift_of_the_total_energy_%_of_the_kick": 0.4}, {"kick_eV": 11.23, "outcome": "TiH leaves", "after_fs": 167, "steps_calculated": 118, "highest_rise_of_the_group's_centre_Å": 6.58, "kinetic_energy_along_the_normal_eV": 2.67, "binding_that_remains_eV": 0.02, "spare_eV": 2.56, "drift_of_the_total_energy_%_of_the_kick": 0.8}], "the_slowest_flight_that_left": {"about": "In r²SCAN, after the kick of 8.8 eV. The rise, the kinetic energy and the pull are along the normal, for the centre of mass of the kicked atoms with any ligands that hung on them, less any that have broken away. Their moment is that within the PAW spheres, which hold only part of it.", "columns": ["fs", "rise_Å", "kinetic_energy_eV", "the_cell's_potential_energy_eV", "pull_back_eV_per_Å", "moment_μB"], "rows": [[8.8, 0.51, 7.91, 0.87, 2.89, 0.0], [19.1, 1.05, 6.14, 2.44, 3.51, 0.98], [29.49, 1.52, 4.4, 4.02, 3.65, 1.4], [42.99, 2.02, 2.7, 5.52, 2.93, 1.72], [60.99, 2.54, 1.62, 6.36, 1.46, 1.98], [81.99, 3.02, 1.08, 7.09, 0.88, 2.05], [108.99, 3.52, 0.76, 7.33, 0.5, 2.08], [138.99, 4.01, 0.57, 7.43, 0.34, 2.09], [174.99, 4.5, 0.42, 7.5, 0.25, 2.1], [216.99, 5.01, 0.32, 7.56, 0.16, 2.09]], "hardest_pull_eV_per_Å": 3.73, "at_a_rise_of_Å": 1.46, "as_TiH_comes_clear": {"angle_from_the_normal_deg": 45, "kinetic_energy_of_its_sideways_motion_eV": 0.29, "kinetic_energy_of_its_rotation_and_vibration_eV": 0.01, "kinetic_energy_of_the_slab_eV": 0.59, "largest_move_of_an_atom_of_the_slab_Å": 0.81}}, "tests_of_the_method": {"The frozen removal energy in r²SCAN on a shifted 4×4 mesh": {"eV": 7.82, "difference_eV": 0.02, "difference_%": 0.2}}, "structure": {"about": "In Å, with atoms counted from 0.", "cell": [[8.449, 0.0, 0.0], [0.0, 8.449, 0.0], [0.0, 0.0, 23.2]], "symbols": ["Ti", "Ti", "Ti", "Ti", "Ti", "Ti", "Ti", "Ti", "N", "N", "N", "N", "N", "N", "N", "N", "Ti", "Ti", "Ti", "Ti", "Ti", "Ti", "Ti", "Ti", "N", "N", "N", "N", "N", "N", "N", "N", "Ti", "Ti", "Ti", "Ti", "Ti", "Ti", "Ti", "Ti", "N", "N", "N", "N", "N", "N", "N", "N", "Ti", "Ti", "Ti", "Ti", "Ti", "Ti", "Ti", "Ti", "N", "N", "N", "N", "N", "N", "N", "N", "H", "H", "H", "H", "H", "H"], "positions": [[2.112, 4.224, 2.0], [4.224, 6.336, 2.0], [2.112, 0.0, 2.0], [4.224, 2.112, 2.0], [6.336, 4.224, 2.0], [0.0, 6.336, 2.0], [6.336, 0.0, 2.0], [0.0, 2.112, 2.0], [4.224, 4.224, 2.0], [6.336, 6.336, 2.0], [4.224, 0.0, 2.0], [6.336, 2.112, 2.0], [0.0, 4.224, 2.0], [2.112, 6.336, 2.0], [0.0, 0.0, 2.0], [2.112, 2.112, 2.0], [4.224, 4.224, 4.112], [6.336, 6.336, 4.112], [4.224, 0.0, 4.112], [6.336, 2.112, 4.112], [0.0, 4.224, 4.112], [2.112, 6.336, 4.112], [0.0, 0.0, 4.112], [2.112, 2.112, 4.112], [6.336, 4.224, 4.112], [0.0, 6.336, 4.112], [6.336, 0.0, 4.112], [0.0, 2.112, 4.112], [2.112, 4.224, 4.112], [4.224, 6.336, 4.112], [2.112, 0.0, 4.112], [4.224, 2.112, 4.112], [6.32, 4.172, 6.285], [0.0, 6.342, 6.263], [6.3, 0.049, 6.295], [0.0, 2.108, 6.294], [2.129, 4.172, 6.284], [4.224, 6.343, 6.309], [2.149, 0.049, 6.295], [4.225, 2.102, 6.195], [0.0, 4.233, 6.264], [2.104, 6.338, 6.263], [0.0, -0.007, 6.268], [2.116, 2.11, 6.277], [4.224, 4.218, 6.263], [6.345, 6.338, 6.263], [4.224, 0.005, 6.278], [6.332, 2.11, 6.277], [0.0, 4.247, 8.299], [2.088, 6.331, 8.278], [0.0, -0.021, 8.296], [1.976, 2.124, 8.468], [4.224, 4.356, 8.296], [6.36, 6.331, 8.278], [4.224, -0.16, 8.419], [6.473, 2.124, 8.469], [2.133, 4.218, 8.422], [4.224, 6.327, 8.479], [2.12, 0.006, 8.417], [4.221, 0.241, 10.6], [6.316, 4.218, 8.423], [0.0, 6.335, 8.434], [6.329, 0.006, 8.417], [0.0, 2.116, 8.469], [4.224, 2.149, 8.289], [4.208, -0.543, 11.248], [6.116, 2.138, 10.224], [2.335, 2.139, 10.224], [5.052, 0.828, 10.773], [3.4, 0.845, 10.762]], "held_atoms": [0, 1, 2, 3, 4, 5, 6, 7, 8, 9, 10, 11, 12, 13, 14, 15, 16, 17, 18, 19, 20, 21, 22, 23, 24, 25, 26, 27, 28, 29, 30, 31], "kicked_atoms": [51, 67], "direction_of_the_kick": [0, 0, 1], "moves_of_over_0.2_Å_by_the_end_of_the_trial_at_8.8_eV": {"Ti 51": [-2.03, 0.06, 5.4], "N 59": [-0.39, 0.32, -0.09], "H 65": [-0.23, 0.46, 0.04], "H 67": [-0.91, -0.81, 3.15], "H 68": [-0.59, 0.53, -0.18], "H 69": [-0.54, 0.03, -0.23]}}, "run_times": ["r²SCAN relaxation in VASP (70 atoms): 1,116 s on 32 vCPUs (AMD EPYC).", "single point in VASP (r²SCAN), 7 runs (68 to 70 atoms): 245 to 766 s each on 32 vCPUs (AMD EPYC).", "single points of a free atom or molecule in VASP, in several spin states (r²SCAN), 4 runs (2 atoms): 229 to 395 s each on 16 vCPUs (AMD EPYC).", "a leg of a r²SCAN trajectory in VASP, 17 runs (70 atoms): 2,315 to 9,146 s each on 32 vCPUs (AMD EPYC, Intel Xeon).", "single points in VASP (r²SCAN, r²SCAN+rVV10, PBEsol, RPBE), 2 runs (68 to 70 atoms): 295 to 662 s each on 32 vCPUs (AMD EPYC).", "single points of a free atom or molecule in VASP, in several spin states (r²SCAN, r²SCAN+rVV10, PBEsol, RPBE) (2 atoms): 361 s on 16 vCPUs (Intel Xeon).", "r²SCAN single point in VASP, with Bader's charges by critic2 (70 atoms): 270 s on 32 vCPUs (AMD EPYC)."]}